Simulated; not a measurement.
{"formula": "Cu2CoSnSe4", "space_group": "I-42m", "property": "infrared spectrum", "method": {"name": "r²SCAN, from the harmonic vibrations at Γ and the Born charges, with those charges from Berry phases, and with the electronic permittivity in PBEsol+U (U = 3.32 eV on Co)", "program": "dft", "known_error": "In our tests of r²SCAN on 200 measured infrared and Raman lines of 41 crystals, half of the frequencies were within 1.6% and nine in ten within 7%, soft ones worst, but no intensity was compared with a measurement; none of those tests was on a magnet."}, "notes": ["By symmetry, the optical modes are 2A1 + 2B1, seen in Raman spectra alone; 4B2 + 6E, seen in both Raman and infrared spectra; and A2, seen in neither.", "Only a few kinds of bond are examined in naming a mode's motion, so it may also stretch others.", "The magnetic order has less symmetry than the atoms, and the modes are averaged over its domains, so any splitting that it causes is left out.", "The lines are at their harmonic, transverse frequencies. Stability away from Γ wasn't calculated. Intensities are areas, averaged over directions and for a mole of the formula as it's written. A relative one has the largest as 100, and is null where symmetry forbids the line. Brackets give the direction of the field that is absorbed. Only the main shares of the kinetic energy are given.", "The values leave out spin–orbit coupling.", "The remaining notes are on the crystal's structure and ground state.", "r²SCAN can choose the wrong magnetic order, or give one to a crystal that really has none."], "caution": "The crystal's structure or ground state is in some doubt; see the notes after the results.", "structure": {"cell": {"a": 5.667, "c": 11.283}, "sites": [["Cu", "4d", 0, 0.5, 0.25], ["Co", "2a", 0, 0, 0], ["Sn", "2b", 0, 0, 0.5], ["Se", "8i", 0.2359, 0.2359, 0.1328]], "relaxed_in": "r²SCAN", "starting_structure": "a measured one from the Crystallography Open Database"}, "values": {"infrared_active_lines": 10, "strongest_line_cm-1": null}, "ground_state": {"method": "r²SCAN", "program": "dft", "energy_above_hull_meV_per_atom": 0, "magnetic_order": "antiferromagnetic"}, "notes_on_the_results": {"notes": ["HSE06 gave no electronic permittivity. The response to a field didn't converge with the k-points of our usual mesh, and no finer one was run. So PBEsol stood in for HSE06, with a U of 3.32 eV on Co. In our tests PBEsol+U's value was 8 to 34% above HSE06's in seven magnets, and 81% in one with a narrow gap, so it doesn't compare well with another crystal's in HSE06. In PBEsol+U the gap is only 0.07 eV, under our limit of 0.1 eV, below which the response to a field may not be converged. The response to a field didn't converge with the k-points. The DFT code puts the error of ε∞ at 1.8. So the spectrum's numbers are only as calculated, and none but the number of lines counts as a value.", "The Born charges, as means over directions and each element's atoms, are 0.82 for Cu, 1.23 for Co, 2.94 for Sn and −1.45 for Se. A line's dipole needn't follow from the mean Born charges, since their principal values run from −2.27 to −0.89 for Se.", "The remaining notes are on the crystal's structure and ground state.", "Without a U, the gap in r²SCAN of a compound with moments on an open d shell can be several times too narrow."]}, "run_times": {"this_property": ["r²SCAN finite-difference Γ-point phonons with their ground state (16 atoms, 120 k-points, spin-polarised): 55 min on 16 vCPUs (AMD EPYC).", "r²SCAN single point with Berry-phase polarisation, 25 runs (16 atoms, 7×7×7 k-mesh, spin-polarised): 6.5 to 16 min each on 16 vCPUs (AMD EPYC), summing to 5.3 h.", "HSE06 single point (16 atoms, 24 k-points, spin-polarised): 1.8 min on 16 vCPUs (AMD EPYC).", "HSE06 DFPT permittivity and Born charges with their ground state (16 atoms, 24 k-points, spin-polarised): 1.7 h on 32 vCPUs (AMD EPYC).", "PBEsol+U single point, 4 runs (16 atoms, spin-polarised): from 11 s (25 k-points, light settings) to 24 s (30 k-points) on 4 vCPUs (AMD EPYC), summing to 67 s.", "PBEsol+U single point (16 atoms, 288 k-points, spin-polarised): 32 s on 16 vCPUs (AMD EPYC).", "PBEsol+U search for the lowest filling of the orbitals, 2 runs (16 atoms, 15 k-points, spin-polarised, light settings): 10 to 66 s each on 4 vCPUs (AMD EPYC).", "PBEsol+U single point with band energies, 2 runs (16 atoms, 288 k-points, spin-polarised): 52 s (bands at 20 k-points) and 96 s (bands at 141 k-points) on 16 vCPUs (AMD EPYC).", "PBEsol+U DFPT permittivity and Born charges with their ground state, 2 runs (16 atoms, spin-polarised): 46 min (120 k-points) and 5.8 h (480 k-points) on 32 vCPUs (Intel Xeon).", "Together these used 367 vCPU-hours."]}}